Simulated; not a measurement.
{"material": "amorphous As₃₁Ag₁₁S₅₈", "nominal_atomic_percent": {"Ag": 11.0, "As": 31.0, "S": 58.0}, "how_its_cells_were_made": "The learned potential PET-MAD-S 1.6 cooled 6 melts of about 100 atoms (starting temperature 1100 to 1200 K) at 12 to 14 K/ps, under 1 GPa and with its pressure corrected to DFT's, to 45% of their starting temperature, and then to 300 K in a few ps. VASP, in r²SCAN+rVV10 without spin, then relaxed each glass's atoms and volume at 0 K. The melts were cooled under a load, which was chosen to bring six trial glasses near their measured densities. So fast a quench leaves more disorder than a real glass has, and the composition may really crystallise or unmix.", "cell": "Number 1 of 6. One cell's values scatter about the glass's.", "atoms_in_the_cell": {"Ag": 11, "As": 31, "S": 58}, "structure": {"method": "A learned potential's quench, last relaxed in r²SCAN+rVV10 by our DFT code.", "cubic_cell_side_angstrom": 13.357, "positions_angstrom": {"Ag": [[6.95, 5.04, 11.97], [1.33, 4.64, 5.41], [4.21, 3.0, 9.16], [1.32, 11.63, 4.36], [4.82, 10.84, 10.42], [1.08, 13.23, 10.44], [9.18, 4.61, 2.38], [8.98, 7.35, 12.87], [1.37, 11.07, 0.17], [1.62, 9.43, 8.93], [11.81, 5.7, 4.88]], "As": [[8.03, 8.35, 4.58], [12.43, 6.78, 11.53], [5.54, 12.94, 7.68], [5.66, 12.52, 0.13], [0.5, 1.16, 6.33], [10.76, 1.88, 7.93], [5.01, 2.89, 5.5], [9.74, 11.86, 3.69], [11.64, 12.09, 6.63], [0.95, 3.26, 10.97], [5.08, 7.76, 8.84], [4.67, 10.52, 5.54], [9.63, 5.6, 9.86], [2.75, 9.11, 3.16], [7.77, 1.23, 2.15], [2.82, 0.93, 12.67], [3.4, 6.05, 11.49], [2.68, 2.31, 2.9], [5.74, 6.24, 2.28], [8.79, 11.56, 0.84], [8.05, 3.78, 9.06], [7.43, 9.98, 11.0], [4.51, 6.16, 5.78], [11.64, 11.74, 11.89], [0.04, 8.23, 6.02], [12.42, 8.05, 1.07], [10.64, 8.85, 6.91], [7.22, 2.05, 11.99], [12.45, 1.01, 0.64], [12.62, 6.13, 8.1], [12.63, 4.43, 2.26]], "S": [[3.51, 4.21, 6.68], [10.76, 10.91, 1.84], [0.83, 9.92, 2.33], [7.2, 7.83, 10.78], [5.35, 8.12, 1.0], [7.81, 6.1, 5.12], [5.04, 4.96, 10.46], [12.77, 7.96, 9.56], [11.54, 9.05, 4.86], [8.85, 1.84, 0.22], [12.99, 13.17, 8.07], [8.45, 9.26, 6.59], [11.01, 3.66, 3.63], [1.55, 5.35, 10.28], [0.67, 7.1, 13.14], [3.42, 7.49, 7.18], [9.49, 5.0, 11.98], [4.34, 4.8, 1.25], [5.78, 1.82, 7.44], [6.19, 12.21, 5.63], [12.29, 3.21, 0.28], [9.5, 9.95, 9.92], [3.36, 8.4, 1.07], [7.73, 11.24, 2.84], [3.74, 11.2, 3.46], [6.63, 13.23, 11.51], [1.23, 10.01, 6.44], [1.28, 0.25, 0.94], [5.65, 9.88, 8.36], [12.33, 2.82, 6.53], [6.62, 5.95, 6.77], [8.74, 2.01, 10.3], [5.79, 8.69, 4.6], [7.39, 3.14, 3.14], [3.27, 12.57, 7.38], [0.3, 10.97, 11.26], [10.63, 6.52, 6.99], [10.4, 11.79, 9.93], [12.76, 13.12, 4.83], [2.48, 3.15, 12.7], [3.84, 1.23, 4.64], [1.94, 1.99, 9.41], [2.83, 11.86, 9.24], [7.58, 5.85, 1.07], [8.0, 9.68, 13.26], [4.6, 1.1, 0.72], [3.08, 4.57, 2.88], [11.08, 6.12, 1.75], [9.9, 0.17, 6.7], [0.73, 6.84, 4.41], [11.24, 8.52, 12.52], [3.45, 8.18, 10.42], [9.08, 3.22, 7.14], [11.61, 4.56, 9.44], [4.0, 11.32, 12.68], [0.75, 2.6, 3.95], [12.19, 0.63, 11.72], [9.76, 0.71, 3.15]]}}, "density": {"method": "The volume that VASP's r²SCAN+rVV10 gave after the learned potential's quench.", "known_error": "It was about 4% under the measured density in 32 chalcogenide glasses and films.", "g_per_cm3": 3.74}, "thermal_conductivity": {"method": "Calculated by the harmonic theory of Allen and Feldman, in r²SCAN+rVV10 without spin, by our plane-wave PAW DFT code. That relaxed the cell's atoms again at its volume, to 0.003 eV/Å, and found its force constants by perturbation theory, at 420 eV and Γ. They were interpolated to 4×4×4 wavevectors. The long-ranged forces of the Born charges are left out in this cell, where the filled and empty levels at that k-point, which may be a defect's, lie within 0.5 eV, and the levels there are smeared by 0.05 eV. A mode's diffusivity sums its couplings to the others by the heat flux, and we gave that sum's delta function a Gaussian's standard deviation of 0.53 meV, which is four spacings of the lower half of the modes. The modes have Bose–Einstein statistics, and the structure is frozen at every temperature. Anharmonicity, the long free paths of sound waves, any electrons' heat and a film's interfaces are left out.", "known_error": "It usually reads low, and it failed its check on changes. For about 35 chalcogenide glasses and films at room temperature, it gave a median of about 0.75 of the measured value, and 0.6 to 1.15 for eight in ten. Most bulk selenides read about 0.7, as did Ge₂Sb₂Te₅, the best-measured film, while one laboratory's films and two Te-rich glasses mostly read high. It followed the changes among bulk Ge–Ga–Se glasses, but among like tellurides it did worse than assuming none. Other temperatures are unchecked, and many such glasses soften or crystallise below 600 K.", "cautions": ["Some of these results are doubtful; see the notes after them."], "at_300_k_w_per_m_k": 0.205, "along_x_y_and_z_at_300_k_w_per_m_k": [0.206, 0.216, 0.193], "by_temperature_w_per_m_k": {"100 K": 0.175, "150 K": 0.191, "200 K": 0.199, "250 K": 0.203, "300 K": 0.205, "400 K": 0.208, "500 K": 0.209, "600 K": 0.209}, "notes_on_the_results": {"cautions": ["In this cell, some interpolated modes away from Γ are imaginary, and are left out."]}}, "run_times": ["r²SCAN+rVV10 relaxation, perturbation theory and Allen–Feldman sums in our DFT code (100 atoms): 537 s on 16 vCPUs (AMD EPYC)."]}